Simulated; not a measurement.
{"formula": "RuRh2Pd", "space_group": "R-3m", "property": "band gap", "method": {"name": "HSE06, without phonons or spin–orbit coupling", "program": "dft", "known_error": "In our tests HSE06 closed several narrow gaps, of up to 0.3 eV, and an optical one of 0.75 eV. A zero can also be false where the real crystal has a lower symmetry."}, "values": {"band_gap_eV": 0.0}, "structure": {"cell": {"a": 2.699, "c": 26.546}, "sites": [["Ru", "3a", 0, 0, 0], ["Rh", "6c", 0, 0, 0.2533], ["Pd", "3b", 0, 0, 0.5]], "relaxed_in": "r²SCAN", "starting_structure": "a calculated one from the Alexandria database"}, "ground_state": {"method": "r²SCAN", "program": "dft", "energy_above_hull_meV_per_atom": 28, "band_gap_eV": 0.0, "magnetic_order": "none"}, "run_times": {"this_property": ["HSE06 single point with band energies (4 atoms, 256 k-points, bands at 4 k-points): 13 s on 16 vCPUs (AMD EPYC)."]}}